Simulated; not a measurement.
{"formula": "LaY2Pd9", "space_group": "P4/mmm", "property": "orbital make-up of the electronic states", "method": {"name": "r²SCAN, with Löwdin's projections of the states", "program": "our DFT code", "known_error": "In our tests on 61 crystals, our DFT code and VASP agreed within 0.05 eV on a centre and 1 point on a share nine times in ten, but another choice of orbitals often changes a share by 10 to 60% of itself, and typically moves a centre by 0.1 eV, or by 0.3 for an early metal's d and 0.7 for a metal's p."}, "notes": ["Our DFT code projects the states on free atoms' orbitals, made orthogonal by Löwdin's method, and our own script averages over energy, so counts and shares are approximate.", "A shell's centre is the mean energy of the middle 80% of its filled states, over all its element's atoms, and its marks are the means around their 10% and 90% points. Its count includes its share of the bonds, so a formally empty shell has one too.", "Energies are from the Fermi level, and states are counted down to −12 eV, or −17 for La 5d and Y 4d. A shell may have gaps between its marks, so its centre is a mean and needn't be a level. Weight in a distant band can pull a mark far out, and the centre too.", "Densities of states are of both spins, and are converged to about 5%, except beside narrow peaks and in dips. Those at the Fermi level are averaged over about 0.1 eV, so beside a steep edge they take in its tail.", "The d shells of La and Y are wide enough to take in part of the neighbours' states, so their weight in the filled states and at the Fermi level can be too high.", "The f shell of La is empty in the free atom, so its count is mixed in from other states, and its weight in the filled states and at the Fermi level depends much on the projection."], "caution": "Some of these results are doubtful; see the notes after them.", "structure": {"cell": {"a": 4.134, "c": 12.371}, "sites": [["La", "1a", 0, 0, 0], ["Y", "2g", 0, 0, 0.3376], ["Pd", "1c", 0.5, 0.5, 0], ["Pd", "2e", 0, 0.5, 0.5], ["Pd", "2h", 0.5, 0.5, 0.3354], ["Pd", "4i", 0, 0.5, 0.1727]], "relaxed_in": "r²SCAN", "starting_structure": "a calculated one from the Alexandria database"}, "values": {"filled_shells": {"La 5d": {"electrons_per_atom": 2.2, "centre_eV": -2.95, "lower_mark_eV": -4.4, "upper_mark_eV": -0.6}, "La 4f": {"electrons_per_atom": 0.3, "centre_eV": -2.42, "lower_mark_eV": -3.9, "upper_mark_eV": -1.0}, "Y 4d": {"electrons_per_atom": 1.9, "centre_eV": -2.78, "lower_mark_eV": -4.3, "upper_mark_eV": -0.6}, "Pd 4d": {"electrons_per_atom": 9.3, "centre_eV": -2.6, "lower_mark_eV": -4.0, "upper_mark_eV": -1.1}}, "states_at_the_fermi_level_per_eV_per_atom": 0.26, "mean_states_per_eV_per_atom_in_ranges_from_the_fermi_level": {"−1.5 to 0 eV": 0.94, "−0.3 to 0 eV": 0.39, "0 to 0.3 eV": 0.23, "0 to 1.5 eV": 0.14}, "shares_at_the_fermi_level_percent": {"Pd 4d": 22, "Y 4d": 20, "La 5d": 13, "La 4f": 1, "the rest": 44}, "states_at_the_fermi_level_per_eV_per_atom_of_its_element": {"La 5d": 0.39, "La 4f": 0.029, "Y 4d": 0.31, "Pd 4d": 0.077}}, "ground_state": {"method": "r²SCAN", "program": "our DFT code", "energy_above_hull_meV_per_atom": 2, "magnetic_order": "none"}, "notes_on_the_results": {"notes": ["Within 1.5 eV of the Fermi level the density of states, per eV and atom and averaged over about 0.1 eV, is highest (1.77) at the lower end of that range. Within 1.5 eV of the Fermi level it is lowest (0.058) at the upper end of that range.", "The rest of the states lies in shells that aren't named, such as most elements' outer s, or in no orbital, as between the atoms. At the Fermi level it is so large that the named shells are a poor description. Most metals' empty p shells aren't projected on, so their neighbours' counts and shares take in part of that weight."]}, "run_times": {"this_property": ["Our DFT code, r²SCAN single point with density of states (12 atoms, 243 k-points, 1,536-point k-mesh for the density of states): 26 s on 16 vCPUs (AMD EPYC)."]}}